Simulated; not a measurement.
{"formula": "Au2SnF8", "space_group": "P-1", "property": "lattice thermal conductivity", "of": {"temperature_K": 600}, "method": {"name": "the phonons' Boltzmann equation with three-phonon, four-phonon and isotope scattering, and wave-like tunnelling between branches, on forces from r²SCAN+rVV10", "program": "The DFT code, phono3py 4.13 and FourPhonon 1.3, with our own scripts for the force constants", "known_error": "In our tests near 300 K, some in PBEsol, crystals that were too anharmonic for this method or had imaginary modes came out at 0.3 to 4 times the measured value."}, "notes": ["The crystal is taken as perfectly ordered, and any mixing of its elements on one kind of site, as in a solid solution, would usually lower the conductivity, and greatly if their masses differ widely.", "An element's sites are numbered in the order in which the structure lists them.", "Wavevectors q are in the reciprocal axes of the conventional cell.", "The values leave out spin–orbit coupling.", "The remaining notes are on the crystal's structure and ground state.", "In our tests on compounds of Rh, Ir, Pd, Pt or Au with oxygen or a halogen, the gap in r²SCAN+rVV10 was typically 30 to 50% narrower than HSE06's, which may itself be too wide.", "With spin–orbit coupling a gap in r²SCAN+rVV10 is usually too narrow, so it needn't be nearer the real one than the gap without."], "caution": "Some of these results are doubtful; see the notes after them.", "structure": {"cell": {"a": 5.031, "b": 5.659, "c": 6.012, "alpha": 93.97, "beta": 107.46, "gamma": 104.01}, "sites": [["Au", "2i", 0.244, 0.6529, 0.582], ["Sn", "1a", 0, 0, 0], ["F", "2i", 0.1958, 0.7604, 0.8882], ["F", "2i", 0.2004, 0.2379, 0.8541], ["F", "2i", 0.3128, 0.5629, 0.2979], ["F", "2i", 0.3355, 0.0833, 0.3023]], "relaxed_in": "r²SCAN+rVV10", "starting_structure": "a calculated one from the Alexandria database"}, "values": {"conductivity_W_per_m_K": null}, "ground_state": {"method": "r²SCAN+rVV10", "program": "dft", "energy_above_hull_meV_per_atom": 23, "magnetic_order": "none"}, "notes_on_the_results": {"notes": ["The conductivity isn't settled, since at 600 K the calculated widths of its phonons are on average 8.7% of their frequencies, and we trust this perturbation theory only up to 8%. Without four-phonon scattering, whose calculated rates are unsure once they are so high, the mean width would be 5.5%. The fitted force constants give no imaginary phonon.", "Much of the heat would pass by tunnelling between modes, which this method overestimates in a crystal of weakly bound layers, chains or molecules. The solution itself came to 0.95 W/(m K), as a mean over directions. That and the figures below may be far off, and count as no values. In our tests, crystals that were too anharmonic mostly came out at 0.4 to 0.9 times their measured conductivities, but CuI at 4 times. The force constants were fitted to the forces in 142 randomly displaced supercells, with Born charges found by perturbation theory with r²SCAN.", "By direction, the solution came to 1.08 W/(m K) along a, 0.76 along b and 0.95 along c, and its principal values are 0.51, 1.10 and 1.25. The lowest lies 35° from b. The lowest isn't settled, since much of it is tunnelling between modes, which this method overestimates across weakly bound layers or chains.", "The heat capacity is 2.77 MJ/(m³ K). In displacements as large as classical thermal motion's, the cubic forces are 25% of the harmonic ones. The strongest bonds set that figure, which says little of a loosely held atom. Over all the modes, most of which carry little heat, the phonons' widths are on average 8.7% of their frequencies, and would be 5.5% without four-phonon scattering. Four-phonon collisions make 35% of the scattering of those that carry the heat.", "Half of the heat is carried by phonons below 39 cm⁻¹, and nine tenths below 303, in a spectrum that reaches 669 and whose widest gap runs from 362 to 444. Half is carried by free paths of over 3.3 nm, in modes that hold 2.0% of the heat capacity. Half is carried by phonons that are faster than 1.7 km/s, and half by those that live longer than 2.0 ps. These medians follow whichever modes still carry the heat, so more scattering can raise them.", "By frequency, in steps of 100 cm⁻¹ from zero, the shares of the heat are 78, 9, 3, 1, 3 and 4%, with 2% above 600. By branch, counted from the lowest at each wavevector, the first 6 carry 23, 26, 21, 4, 3 and 1%, and the other 27 together 22%.", "These are the 8 modes with the largest shares of the heat on this mesh of 891 wavevectors, each with its number of equivalent wavevectors, its frequency, speed and lifetime, and their joint share: branch 2 at q = (1/11, 0, −1/9), ×2, 14 cm⁻¹, 2.4 km/s, 16 ps, 1.6%; branch 3 at q = (1/11, 0, −1/9), ×2, 23 cm⁻¹, 3.0 km/s, 8.0 ps, 1.3%; branch 3 at q = (0, 1/9, 0), ×2, 17 cm⁻¹, 2.6 km/s, 9.9 ps, 1.3%; branch 2 at q = (1/11, 0, 0), ×2, 11 cm⁻¹, 1.9 km/s, 19 ps, 1.2%; branch 3 at q = (0, 0, 1/9), ×2, 18 cm⁻¹, 2.6 km/s, 9.3 ps, 1.1%; branch 3 at q = (1/11, −1/9, 0), ×2, 20 cm⁻¹, 2.6 km/s, 8.3 ps, 1.0%; branch 1 at q = (0, 0, 1/9), ×2, 12 cm⁻¹, 1.8 km/s, 18 ps, 1.0%; branch 2 at q = (0, 0, 1/9), ×2, 13 cm⁻¹, 2.2 km/s, 12 ps, 0.9%. The modes nearest Γ also stand for the longer waves that the mesh misses, so their shares, and those of the lowest frequencies, depend on the mesh. The four-phonon rates are sampled at random, so the lifetime and share of a mode that is scattered mostly that way can be far off.", "It would be 41% higher without four-phonon scattering, the same with one isotope of each element, and 1% lower by relaxation times, which treat every collision as resisting the flow. Tunnelling between modes gives 35% of it, or 0.33 W/(m K), which is left out of the shares of the heat above. Our own correction for the longest sound waves, which phono3py's mesh samples poorly, gives 6% of the conductivity. In grains of 100 nm, whose walls scatter every phonon, it is 0.91 W/(m K), or 96% as much. That includes 0.34 W/(m K) of tunnelling, which was calculated again with the walls' scattering added to the modes' widths. Of the heat in those grains, tunnelling aside, half is carried below 42 cm⁻¹ and nine tenths below 324, and the lowest three branches carry 68%. Tunnelling isn't calculated again for the mean values without four-phonon scattering and with one isotope of each element, but is held at 0.33 W/(m K).", "By the fitted force constants, the lowest optical mode at Γ is 67 cm⁻¹, with 58% of its kinetic energy on F (24% on F1 and 21% on F2) and 42% on Au; and the lowest mode of the waves that double the cell, at q = (0, 1/2, 1/2), is 29 cm⁻¹, with 61% of its kinetic energy on Au, 20% on F and 19% on Sn. Under 40 cm⁻¹ the fit can be off by tens of cm⁻¹, and can hide a weak instability. A mode can be low because its atoms are heavy, so these shares needn't show which atom is held most loosely.", "At 600 K its phonons are strongly damped. Heat then also shifts their frequencies, which is left out, and can change the value by a third or more.", "A separate calculation of its harmonic spectrum, by frozen waves, found no imaginary mode at its own wavevectors."]}, "run_times": {"this_property": ["Drawing of randomly displaced supercells: 2 s on 4 vCPUs (AMD EPYC).", "r²SCAN+rVV10 single point, 126 runs: from 8 s (44 atoms, 2×2×2 k-mesh) to 18 s (55 atoms, 12 k-points) on 16 vCPUs (AMD EPYC), summing to 24 min.", "r²SCAN+rVV10 single point, 20 runs (33 atoms, 12 k-points): 19 to 23 s each on 4 vCPUs (AMD EPYC), summing to 7.0 min.", "r²SCAN DFPT permittivity and Born charges with their ground state (11 atoms, 96 k-points, further k-points of its own for the field's response): 29 s on 16 vCPUs (AMD EPYC).", "phono3py and FourPhonon, phonon Boltzmann transport with three-phonon scattering and randomly sampled four-phonon processes, after a fit of force constants to given forces (11 atoms, 891 three-phonon q-points): 7.2 min on 16 vCPUs (AMD EPYC).", "Together these used 9.1 vCPU-hours."]}}